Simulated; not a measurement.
{"material": "HfSi on Ga₂AsP(110)", "family": "semiconductors under one contact", "design": {"semiconductor": "Ga2AsP", "face": "(110)", "contact": "HfSi"}, "name": "HfSi on Ga₂AsP(110)", "semiconductor": "Ga2AsP", "semiconductor_face": "(110)", "contact": "HfSi", "contact_structure": "FeB type", "contact_space_group": "Pnma", "spin": "none, so any magnetic order is left out", "terminating_element": null, "segregated_element": null, "method": "Periodic cells of alternating semiconductor and contact, each with two interfaces and its own orientation of the contact, which takes the strain. The learned potential PET-MAD chose each cell's endings and arrangement. Our DFT code then relaxed all but the semiconductor's middle in r²SCAN (PAW, 480 eV). A barrier joins r²SCAN's Fermi level to the bulk's HSE06 band edges through the electrostatic potential in that middle, with spin–orbit coupling in the valence edge. It and the interface energy are means of the cell's two interfaces. The interface energy is against the bulk semiconductor and the strained contact, whose strain energy is the learned potential's, at the chemical potentials given, which are in the middle of any range that is left free, and against the pure element for any added atoms. That with no reservoir has each cell at the potentials that favour it least, of those that the two crystals allow with the difference between the two mixed elements held as given. A relaxation has settled once its forces are under 0.12 eV/Å and the next step promises under 0.03 eV, or once they are under 0.35 eV/Å and two steps have gained under 0.03 eV.", "check_against_measurements": {"summary": "The calculated electron barriers were compared with 84 published values, for cleanly laid metals and a few silicides on 16 semiconductors, and their difference between two semiconductors under one contact was 0.42 eV off (root mean square), or 0.38 eV without two partly finished cases. Diamond, SiC, GaN and ZnO were then set aside, as their barriers had been 0.6 to 1.2 eV off in separate checks of changing the contact, and on the other eleven it was 0.30 eV off, against 0.58 eV for predicting none, with barriers that were 0.16 eV too low on average, and nearly 0.4 eV on ZnS, ZnTe and CdTe. The difference between two contacts on one III–V crystal was worse than predicting none, and so was that between two nitrides or other such compounds on Si or Ge. On Ge, counting a later comparison, six of the seven contacts that were calculated under 0.35 eV measure 0.49 to 0.60. The ordered alloys, InAs, GaSb, AlSb, AlP, BP, BAs, BeTe, CdSe, the polar faces of CdS, compound contacts on any of these but Si and Ge, hole barriers, interface energies and the effect of changing the face are unchecked.", "properties": {"electron barrier": {"bar": "missed, with an error in a change of 0.42 eV, against a bar of 0.40 and 1.50 for predicting no change, once two partly finished cases are counted", "least_change_taken_as_resolved": "0.45 eV"}}, "failed": {"a barrier's change between two contacts on one III–V crystal": "an error in a change of 0.22 eV, against a bar of 0.40 and 0.17 for predicting no change", "a barrier's change between two nitrides or other such compounds on Si or Ge": "an error in a change of 0.36 eV, against a bar of 0.40 and 0.26 for predicting no change"}}, "notes": ["arsenic's chemical potential is against its layers as r²SCAN relaxed them, which lie much further apart than in grey arsenic", "every interface is clean and at 0 K; the search lets the outer 3 to 4 Å of each crystal mix, which for a reactive metal can take up most or all of the contact, as that may be only 11 Å thick", "the search is short and can miss the lowest arrangement, and the barriers have no image lowering or band bending", "the k-mesh is shifted to leave out the zone's centre, so states at a band's very edge aren't sampled; a negative barrier means that the Fermi level lies in the band, and its size is rough", "VASP supplied the band edges' small steps from the k-mesh to the true extrema, and the spin–orbit shift", "the two mixed elements' chemical potentials differ as the energies of formation of GaAs and GaP do, or as nearly as the contact allows", "Ga₂AsP is an ordered crystal, which stands for the alloy with equal parts"], "caution": "Some of these results are doubtful; see the notes after them.", "electron_barrier_eV": 0.96, "hole_barrier_eV": 0.85, "hse06_band_gap_eV": 1.81, "interface_energy_J_per_m2": 0.61, "interface_energy_with_no_reservoir_J_per_m2": 1.42, "values_are": "means over the cells", "cells_without_a_result": 0, "barrier_standard_error_eV": 0.14, "barrier_standard_error_is": "from these cells' scatter", "chemical_potentials_against_the_elements_eV": {"Ga": -0.44, "As": -0.44, "P": -0.59, "Hf": -0.86, "Si": -0.86}, "cells": [{"contact_face": "(100)", "contact_strains_percent": [6.4, 4.2], "area_angstrom2": 43.7, "formula": "As14Ga25Hf20P14Si16", "electron_barrier_eV": 0.72, "hole_barrier_eV": 1.09, "interface_energy_J_per_m2": 0.33, "rough_electron_barriers_at_the_semiconductors_upper_and_lower_faces_from_the_field_in_its_middle_eV": [0.94, 0.49], "k_mesh": [4, 4, 1], "largest_force_eV_per_angstrom": 0.084, "relaxation_settled": true, "thickest_mixed_layer_angstrom": 0.0, "contact_atoms": 36, "contact_atoms_over_3.6_angstrom_from_the_semiconductors": 23, "structure_from_the_learned_potential": {"lattice_angstrom": [[3.93, 5.561, 0.0], [-3.93, 5.561, 0.0], [-0.021, 0.164, 41.25]], "species": ["Si", "Si", "Si", "Si", "Hf", "Hf", "Hf", "Hf", "As", "As", "Ga", "P", "P", "Ga", "Ga", "Ga", "Ga", "As", "As", "Ga", "P", "Ga", "P", "As", "Ga", "As", "Ga", "Ga", "P", "Ga", "P", "As", "Ga", "As", "Ga", "Ga", "P", "Ga", "P", "As", "Ga", "As", "Ga", "Ga", "P", "Ga", "P", "As", "As", "Ga", "Ga", "P", "P", "Ga", "Ga", "Ga", "Ga", "As", "As", "P", "P", "Hf", "Hf", "Hf", "Hf", "Si", "Si", "Si", "Si", "Hf", "Hf", "Hf", "Hf", "Si", "Si", "Si", "Si", "Hf", "Hf", "Hf", "Hf", "Si", "Si", "Si", "Si", "Hf", "Hf", "Hf", "Hf"], "cartesian_positions_angstrom": [[0.001, 5.574, -15.158], [0.018, 11.138, -15.155], [1.973, 7.065, -14.624], [-1.959, 7.017, -14.405], [1.974, 4.27, -13.795], [-1.957, 4.159, -13.781], [-0.212, 1.411, -12.682], [0.224, 6.965, -12.689], [0.082, 9.844, -11.829], [-0.058, 4.278, -11.835], [-1.946, 8.331, -11.466], [1.973, 7.023, -10.178], [-1.957, 6.921, -9.624], [-0.067, 11.173, -9.746], [0.081, 5.609, -9.753], [1.972, 8.265, -8.05], [-1.959, 8.317, -7.728], [0.014, 9.711, -7.839], [-0.0, 4.153, -7.842], [-0.006, 0.049, -5.877], [-1.964, 6.928, -5.847], [0.01, 5.611, -5.878], [1.967, 6.967, -5.992], [0.0, 9.732, -3.931], [-1.965, 8.293, -3.931], [0.0, 4.171, -3.931], [1.965, 8.293, -3.931], [0.0, 0.049, -1.965], [-1.965, 6.951, -1.965], [0.0, 5.61, -1.965], [1.965, 6.951, -1.965], [0.0, 9.732, 0.0], [-1.965, 8.293, 0.0], [0.0, 4.171, 0.0], [1.965, 8.293, 0.0], [0.0, 0.049, 1.965], [-1.965, 6.951, 1.965], [0.0, 5.61, 1.965], [1.965, 6.951, 1.965], [0.0, 9.732, 3.931], [-1.965, 8.293, 3.931], [0.0, 4.171, 3.931], [1.965, 8.293, 3.931], [-0.004, 0.033, 5.909], [-1.969, 6.938, 5.878], [-0.004, 5.594, 5.909], [1.961, 6.938, 5.878], [-0.004, 9.728, 7.904], [-0.005, 4.167, 7.905], [-1.97, 8.297, 7.806], [1.961, 8.297, 7.806], [-1.974, 6.91, 9.73], [1.957, 6.91, 9.73], [-0.008, 11.141, 9.914], [-0.008, 5.58, 9.915], [1.963, 8.225, 11.624], [-1.967, 8.224, 11.625], [-0.008, 4.232, 11.972], [-0.008, 9.794, 11.972], [1.952, 7.0, 13.606], [-1.979, 6.999, 13.607], [-1.981, 4.31, 14.127], [1.949, 4.31, 14.127], [-0.014, 1.517, 15.302], [-0.013, 7.078, 15.302], [-0.016, 4.395, 16.017], [-0.016, 9.956, 16.017], [-1.979, 8.506, 16.673], [1.951, 8.507, 16.674], [1.951, 5.736, 17.537], [-1.98, 5.736, 17.538], [-0.013, 2.985, 18.576], [-0.016, 8.546, 18.576], [-0.013, 11.266, 19.441], [-0.013, 5.704, 19.441], [1.951, 7.196, 19.994], [-1.98, 7.194, 20.0], [1.952, 4.366, 20.869], [-1.979, 4.363, 20.87], [-0.022, 1.587, 21.91], [-0.004, 7.148, 21.91], [-0.007, 9.976, 22.783], [-0.021, 4.416, 22.783], [1.952, 8.502, 23.359], [-1.978, 8.485, 23.327], [1.954, 5.764, 24.178], [-1.979, 5.782, 24.204], [0.034, 2.981, 25.269], [-0.06, 8.541, 25.271]]}, "structure_relaxed_in_r2scan": {"lattice_angstrom": [[3.93, 5.561, 0.0], [-3.93, 5.561, 0.0], [-0.018, 0.118, 41.186]], "species": ["Si", "Si", "Si", "Si", "Hf", "Hf", "Hf", "Hf", "As", "As", "Ga", "P", "P", "Ga", "Ga", "Ga", "Ga", "As", "As", "Ga", "P", "Ga", "P", "As", "Ga", "As", "Ga", "Ga", "P", "Ga", "P", "As", "Ga", "As", "Ga", "Ga", "P", "Ga", "P", "As", "Ga", "As", "Ga", "Ga", "P", "Ga", "P", "As", "As", "Ga", "Ga", "P", "P", "Ga", "Ga", "Ga", "Ga", "As", "As", "P", "P", "Hf", "Hf", "Hf", "Hf", "Si", "Si", "Si", "Si", "Hf", "Hf", "Hf", "Hf", "Si", "Si", "Si", "Si", "Hf", "Hf", "Hf", "Hf", "Si", "Si", "Si", "Si", "Hf", "Hf", "Hf", "Hf"], "cartesian_positions_angstrom": [[-0.011, 5.628, -15.156], [0.021, 11.188, -15.157], [1.971, 7.086, -14.592], [-1.959, 7.057, -14.425], [1.97, 4.265, -13.83], [-1.96, 4.181, -13.808], [-0.199, 1.449, -12.679], [0.211, 7.012, -12.677], [0.047, 9.848, -11.861], [-0.038, 4.288, -11.862], [-1.961, 8.311, -11.46], [1.966, 7.018, -10.158], [-1.964, 6.905, -9.616], [-0.078, 11.151, -9.772], [0.081, 5.589, -9.772], [1.966, 8.238, -8.045], [-1.964, 8.3, -7.729], [0.009, 9.704, -7.84], [-0.007, 4.144, -7.84], [-0.009, 0.044, -5.889], [-1.965, 6.928, -5.836], [0.01, 5.606, -5.889], [1.966, 6.968, -5.968], [0.0, 9.732, -3.931], [-1.965, 8.293, -3.931], [0.0, 4.171, -3.931], [1.965, 8.293, -3.931], [0.0, 0.049, -1.965], [-1.965, 6.951, -1.965], [0.0, 5.61, -1.965], [1.965, 6.951, -1.965], [0.0, 9.732, 0.0], [-1.965, 8.293, 0.0], [0.0, 4.171, 0.0], [1.965, 8.293, 0.0], [0.0, 0.049, 1.965], [-1.965, 6.951, 1.965], [0.0, 5.61, 1.965], [1.965, 6.951, 1.965], [0.0, 9.732, 3.931], [-1.965, 8.293, 3.931], [0.0, 4.171, 3.931], [1.965, 8.293, 3.931], [-0.002, 0.029, 5.923], [-1.968, 6.941, 5.875], [-0.003, 5.59, 5.923], [1.963, 6.94, 5.874], [-0.005, 9.722, 7.906], [-0.005, 4.161, 7.906], [-1.97, 8.282, 7.82], [1.961, 8.282, 7.82], [-1.972, 6.896, 9.733], [1.958, 6.897, 9.733], [-0.007, 11.13, 9.929], [-0.007, 5.568, 9.929], [1.957, 8.206, 11.637], [-1.973, 8.206, 11.637], [-0.008, 4.206, 11.971], [-0.008, 9.767, 11.971], [1.954, 6.96, 13.612], [-1.977, 6.959, 13.612], [-1.976, 4.305, 14.116], [1.954, 4.306, 14.117], [-0.012, 1.556, 15.308], [-0.011, 7.118, 15.308], [-0.012, 4.47, 16.014], [-0.011, 10.032, 16.014], [-1.977, 8.525, 16.703], [1.954, 8.525, 16.701], [1.953, 5.77, 17.524], [-1.977, 5.77, 17.525], [-0.013, 3.016, 18.592], [-0.011, 8.577, 18.592], [-0.014, 11.259, 19.415], [-0.011, 5.698, 19.416], [1.953, 7.234, 19.998], [-1.977, 7.233, 19.998], [1.953, 4.386, 20.836], [-1.978, 4.388, 20.832], [-0.013, 1.593, 21.909], [-0.012, 7.154, 21.909], [-0.011, 10.002, 22.74], [-0.014, 4.44, 22.739], [1.953, 8.492, 23.307], [-1.978, 8.495, 23.306], [1.952, 5.771, 24.125], [-1.977, 5.776, 24.145], [0.001, 2.988, 25.226], [-0.026, 8.55, 25.224]]}}, {"contact_face": "(110)", "contact_strains_percent": [6.4, 0.4], "area_angstrom2": 43.7, "formula": "As13Ga24Hf18P12Si14", "electron_barrier_eV": 1.2, "hole_barrier_eV": 0.61, "interface_energy_J_per_m2": 0.81, "rough_electron_barriers_at_the_semiconductors_upper_and_lower_faces_from_the_field_in_its_middle_eV": [1.09, 1.31], "k_mesh": [6, 4, 1], "largest_force_eV_per_angstrom": 0.064, "relaxation_settled": true, "thickest_mixed_layer_angstrom": 0.8, "contact_atoms": 32, "contact_atoms_over_3.6_angstrom_from_the_semiconductors": 18, "structure_from_the_learned_potential": {"lattice_angstrom": [[0.0, 5.561, 0.0], [-7.861, 0.0, 0.0], [3.12, -0.455, 37.53]], "species": ["Hf", "Si", "Si", "Hf", "Hf", "As", "Si", "Hf", "Hf", "As", "Ga", "P", "P", "Ga", "Ga", "As", "Ga", "As", "Ga", "P", "Ga", "P", "As", "Ga", "As", "Ga", "Ga", "P", "Ga", "P", "As", "Ga", "As", "Ga", "Ga", "P", "Ga", "P", "As", "Ga", "As", "Ga", "Ga", "P", "Ga", "P", "As", "As", "Ga", "Ga", "Ga", "Ga", "P", "P", "Ga", "As", "Hf", "Hf", "Ga", "Si", "Hf", "Hf", "Si", "Si", "Hf", "Hf", "Si", "Si", "Hf", "Hf", "Si", "Si", "Hf", "Hf", "Si", "Si", "Hf", "Hf", "Si", "Si", "Hf"], "cartesian_positions_angstrom": [[-4.246, 1.06, -15.058], [-5.058, 3.778, -14.642], [-1.632, 0.89, -14.464], [-2.43, 3.805, -13.998], [-7.351, 5.223, -13.397], [-0.188, 2.574, -12.808], [-4.772, 5.283, -12.694], [-5.425, 2.412, -12.33], [-2.371, 0.988, -11.962], [-3.305, 3.857, -11.381], [0.042, 5.55, -10.321], [-5.873, 1.402, -9.905], [-1.907, 1.375, -9.574], [-3.928, 5.662, -9.522], [-5.963, 2.69, -7.902], [-7.836, 4.236, -8.074], [-1.894, 2.813, -7.737], [-3.961, 4.094, -7.733], [-3.946, 0.078, -5.861], [-5.92, 1.392, -5.899], [0.015, -0.002, -5.973], [-1.942, 1.375, -5.858], [-3.93, 4.171, -3.931], [-5.896, 2.732, -3.931], [0.0, 4.171, -3.931], [-1.965, 2.732, -3.931], [-3.93, 0.049, -1.965], [-5.896, 1.39, -1.965], [0.0, 0.049, -1.965], [-1.965, 1.39, -1.965], [-3.93, 4.171, 0.0], [-5.896, 2.732, 0.0], [0.0, 4.171, 0.0], [-1.965, 2.732, 0.0], [-3.93, 0.049, 1.965], [-5.896, 1.39, 1.965], [0.0, 0.049, 1.965], [-1.965, 1.39, 1.965], [-3.93, 4.171, 3.931], [-5.896, 2.732, 3.931], [0.0, 4.171, 3.931], [-1.965, 2.732, 3.931], [-3.958, 0.05, 5.88], [-5.899, 1.412, 5.942], [0.023, 0.046, 5.889], [-1.967, 1.373, 5.883], [-3.955, 4.179, 7.837], [-7.844, 4.139, 7.84], [-1.988, 2.791, 7.79], [-5.879, 2.7, 7.993], [-0.028, 5.762, 9.616], [-3.852, 5.634, 9.766], [-1.982, 1.542, 9.756], [-5.857, 1.345, 10.03], [-3.338, 4.19, 11.67], [-0.672, 4.64, 11.779], [-1.534, 1.933, 12.309], [-6.266, 0.528, 12.65], [-6.883, 3.174, 12.886], [-3.699, 0.552, 13.414], [-4.42, 3.312, 13.991], [-1.529, 4.69, 14.402], [-2.286, 1.981, 14.84], [-6.745, 4.742, 15.008], [-7.544, 1.884, 15.442], [-4.57, 0.564, 16.004], [-5.391, 3.26, 16.427], [-1.952, 0.477, 16.707], [-2.764, 3.349, 17.132], [-7.63, 4.686, 17.599], [-0.567, 1.992, 18.015], [-5.021, 4.766, 18.304], [-5.824, 1.892, 18.722], [-2.86, 0.583, 19.244], [-3.657, 3.267, 19.672], [-0.249, 0.486, 19.912], [-1.05, 3.36, 20.332], [-5.93, 4.67, 20.816], [-6.723, 1.996, 21.245], [-3.33, 4.798, 21.565], [-4.124, 1.918, 21.989]]}, "structure_relaxed_in_r2scan": {"lattice_angstrom": [[0.0, 5.561, 0.0], [-7.861, 0.0, 0.0], [3.186, -0.448, 37.556]], "species": ["Hf", "Si", "Si", "Hf", "Hf", "As", "Si", "Hf", "Hf", "As", "Ga", "P", "P", "Ga", "Ga", "As", "Ga", "As", "Ga", "P", "Ga", "P", "As", "Ga", "As", "Ga", "Ga", "P", "Ga", "P", "As", "Ga", "As", "Ga", "Ga", "P", "Ga", "P", "As", "Ga", "As", "Ga", "Ga", "P", "Ga", "P", "As", "As", "Ga", "Ga", "Ga", "Ga", "P", "P", "Ga", "As", "Hf", "Hf", "Ga", "Si", "Hf", "Hf", "Si", "Si", "Hf", "Hf", "Si", "Si", "Hf", "Hf", "Si", "Si", "Hf", "Hf", "Si", "Si", "Hf", "Hf", "Si", "Si", "Hf"], "cartesian_positions_angstrom": [[-4.252, 1.046, -15.082], [-5.056, 3.789, -14.641], [-1.604, 0.908, -14.463], [-2.412, 3.803, -13.994], [-7.333, 5.195, -13.38], [-0.201, 2.526, -12.806], [-4.751, 5.299, -12.688], [-5.426, 2.425, -12.343], [-2.366, 0.946, -11.962], [-3.296, 3.835, -11.386], [0.046, 5.531, -10.301], [-5.905, 1.427, -9.891], [-1.908, 1.369, -9.576], [-3.961, 5.686, -9.562], [-5.961, 2.695, -7.887], [-7.832, 4.238, -8.056], [-1.9, 2.811, -7.734], [-3.96, 4.107, -7.758], [-3.939, 0.077, -5.87], [-5.911, 1.393, -5.895], [0.018, 0.009, -5.964], [-1.94, 1.376, -5.86], [-3.93, 4.171, -3.931], [-5.896, 2.732, -3.931], [0.0, 4.171, -3.931], [-1.965, 2.732, -3.931], [-3.93, 0.049, -1.965], [-5.896, 1.39, -1.965], [0.0, 0.049, -1.965], [-1.965, 1.39, -1.965], [-3.93, 4.171, 0.0], [-5.896, 2.732, 0.0], [0.0, 4.171, 0.0], [-1.965, 2.732, 0.0], [-3.93, 0.049, 1.965], [-5.896, 1.39, 1.965], [0.0, 0.049, 1.965], [-1.965, 1.39, 1.965], [-3.93, 4.171, 3.931], [-5.896, 2.732, 3.931], [0.0, 4.171, 3.931], [-1.965, 2.732, 3.931], [-3.968, 0.061, 5.874], [-5.909, 1.417, 5.934], [0.015, 0.056, 5.885], [-1.975, 1.376, 5.882], [-3.977, 4.186, 7.822], [-7.86, 4.148, 7.84], [-2.006, 2.803, 7.768], [-5.897, 2.696, 7.981], [-0.058, 5.763, 9.627], [-3.867, 5.617, 9.779], [-2.014, 1.55, 9.734], [-5.888, 1.345, 10.014], [-3.437, 4.162, 11.668], [-0.707, 4.666, 11.803], [-1.6, 1.947, 12.285], [-6.222, 0.522, 12.611], [-6.953, 3.16, 12.92], [-3.693, 0.525, 13.441], [-4.442, 3.283, 13.997], [-1.538, 4.698, 14.412], [-2.275, 1.983, 14.846], [-6.734, 4.734, 15.009], [-7.536, 1.884, 15.476], [-4.563, 0.542, 16.018], [-5.386, 3.254, 16.445], [-1.945, 0.46, 16.722], [-2.75, 3.319, 17.155], [-7.623, 4.698, 17.605], [-0.546, 1.99, 18.035], [-5.002, 4.763, 18.31], [-5.797, 1.911, 18.736], [-2.825, 0.56, 19.269], [-3.624, 3.268, 19.698], [-0.203, 0.479, 19.925], [-0.999, 3.347, 20.34], [-5.881, 4.695, 20.826], [-6.666, 2.011, 21.273], [-3.276, 4.797, 21.588], [-4.06, 1.943, 22.012]]}}, {"contact_face": "(100)", "contact_strains_percent": [6.4, 4.2], "area_angstrom2": 65.6, "formula": "As21Ga41Hf24P24Si18", "electron_barrier_eV": 0.96, "hole_barrier_eV": 0.85, "interface_energy_J_per_m2": 0.67, "k_mesh": [4, 4, 1], "largest_force_eV_per_angstrom": 0.092, "relaxation_settled": true, "thickest_mixed_layer_angstrom": 0.0, "contact_atoms": 42, "contact_atoms_over_3.6_angstrom_from_the_semiconductors": 22, "structure_from_the_learned_potential": {"lattice_angstrom": [[3.93, 5.561, 0.0], [-7.861, 5.561, 0.0], [1.06, -0.553, 39.926]], "species": ["Si", "Si", "Si", "Si", "Si", "Si", "Hf", "Hf", "Hf", "Hf", "Hf", "Hf", "Ga", "P", "P", "P", "Ga", "As", "As", "Ga", "As", "Ga", "P", "P", "Ga", "Ga", "Ga", "P", "Ga", "Ga", "Ga", "As", "As", "As", "Ga", "P", "Ga", "P", "Ga", "P", "As", "Ga", "As", "Ga", "As", "Ga", "Ga", "P", "Ga", "P", "Ga", "P", "As", "Ga", "As", "Ga", "As", "Ga", "Ga", "P", "Ga", "P", "Ga", "P", "As", "Ga", "As", "Ga", "As", "Ga", "Ga", "P", "Ga", "P", "Ga", "P", "As", "As", "As", "Ga", "Ga", "Ga", "Ga", "P", "P", "P", "Ga", "Ga", "Ga", "As", "Ga", "Ga", "As", "As", "P", "P", "Ga", "P", "Hf", "Hf", "Hf", "Hf", "Hf", "Hf", "Si", "Si", "Si", "Si", "Si", "Si", "Hf", "Hf", "Hf", "Hf", "Hf", "Hf", "Si", "Si", "Si", "Si", "Si", "Si", "Hf", "Hf", "Hf", "Hf", "Hf", "Hf"], "cartesian_positions_angstrom": [[0.261, 6.685, -16.938], [-4.951, 4.808, -16.874], [1.63, 2.964, -16.825], [-0.429, 4.391, -16.309], [-6.989, 6.168, -16.252], [-1.738, 8.054, -16.165], [2.229, 5.42, -15.602], [-2.924, 3.398, -15.584], [-4.272, 7.015, -15.453], [0.096, 2.579, -14.408], [-0.93, 6.186, -14.331], [-2.104, 10.001, -14.195], [-4.88, 9.18, -13.838], [-3.304, 5.163, -13.8], [1.571, 7.147, -13.762], [-5.858, 6.907, -13.292], [-1.826, 7.843, -12.102], [-0.128, 4.296, -12.066], [-4.005, 4.244, -11.782], [-2.01, 2.726, -11.722], [-3.671, 9.597, -11.718], [-5.937, 8.424, -11.487], [-1.902, 6.964, -9.863], [1.957, 6.885, -9.838], [-0.021, 5.543, -9.886], [-3.913, 5.711, -9.83], [-3.902, 11.169, -9.83], [-5.913, 6.987, -9.664], [-1.969, 2.695, -7.87], [-1.94, 8.31, -7.884], [-5.897, 8.316, -7.737], [-3.907, 4.184, -7.91], [-0.012, 4.144, -7.886], [-3.921, 9.726, -7.861], [-3.91, 5.596, -5.904], [-1.96, 6.96, -5.918], [0.002, 0.044, -5.889], [-5.887, 6.926, -5.851], [-0.013, 5.602, -5.908], [1.959, 6.939, -5.901], [-3.93, 4.171, -3.931], [-1.965, 8.293, -3.931], [-3.93, 9.732, -3.931], [-5.896, 8.293, -3.931], [0.0, 4.171, -3.931], [-1.965, 2.732, -3.931], [-3.93, 5.61, -1.965], [-1.965, 6.951, -1.965], [0.0, 0.049, -1.965], [-5.896, 6.951, -1.965], [0.0, 5.61, -1.965], [1.965, 6.951, -1.965], [-3.93, 4.171, 0.0], [-1.965, 8.293, 0.0], [-3.93, 9.732, 0.0], [-5.896, 8.293, 0.0], [0.0, 4.171, 0.0], [-1.965, 2.732, 0.0], [-3.93, 5.61, 1.965], [-1.965, 6.951, 1.965], [0.0, 0.049, 1.965], [-5.896, 6.951, 1.965], [0.0, 5.61, 1.965], [1.965, 6.951, 1.965], [-3.93, 4.171, 3.931], [-1.965, 8.293, 3.931], [-3.93, 9.732, 3.931], [-5.896, 8.293, 3.931], [0.0, 4.171, 3.931], [-1.965, 2.732, 3.931], [-3.937, 5.589, 5.922], [-1.968, 6.933, 5.894], [-0.013, 0.044, 5.879], [-5.903, 6.926, 5.859], [0.003, 5.594, 5.921], [1.96, 6.956, 5.894], [-3.949, 9.714, 7.831], [0.018, 4.179, 7.931], [-3.95, 4.157, 7.937], [-5.902, 8.276, 7.779], [-1.961, 2.758, 7.834], [-1.984, 8.272, 7.846], [-3.982, 11.187, 9.766], [-5.905, 6.881, 9.699], [1.961, 7.017, 9.798], [-1.962, 6.898, 9.793], [0.032, 5.633, 9.936], [-3.915, 5.54, 9.973], [1.684, 2.832, 11.429], [-4.008, 9.618, 11.623], [-1.956, 8.228, 11.71], [-1.829, 2.808, 11.753], [-0.017, 4.434, 12.082], [-3.967, 4.214, 12.156], [-6.237, 7.3, 13.45], [2.306, 6.771, 13.49], [-3.096, 10.565, 13.642], [-2.063, 7.062, 13.797], [1.971, 4.277, 14.334], [0.331, 7.97, 14.453], [-4.359, 6.007, 14.501], [-0.007, 1.523, 15.52], [-1.315, 5.218, 15.544], [-2.638, 8.857, 15.669], [1.284, 6.114, 16.319], [-5.142, 8.002, 16.366], [-3.837, 4.242, 16.397], [0.609, 3.791, 16.857], [-5.915, 5.663, 16.913], [-0.719, 7.45, 17.006], [-1.948, 2.848, 17.78], [-3.264, 6.548, 17.834], [-4.596, 10.326, 17.787], [-6.546, 7.522, 18.825], [0.011, 5.61, 18.841], [-1.305, 9.375, 18.857], [2.568, 6.559, 19.718], [-2.663, 4.685, 19.732], [-3.964, 8.424, 19.718], [-0.607, 3.348, 20.267], [-1.91, 7.061, 20.278], [-3.214, 10.763, 20.262], [0.633, 7.966, 21.138], [-4.586, 6.123, 21.159], [1.98, 4.231, 21.129], [0.036, 1.487, 22.146], [-1.308, 5.204, 22.183], [-2.601, 8.881, 22.202]]}, "structure_relaxed_in_r2scan": {"lattice_angstrom": [[3.93, 5.561, 0.0], [-7.861, 5.561, 0.0], [1.054, -0.533, 39.889]], "species": ["Si", "Si", "Si", "Si", "Si", "Si", "Hf", "Hf", "Hf", "Hf", "Hf", "Hf", "Ga", "P", "P", "P", "Ga", "As", "As", "Ga", "As", "Ga", "P", "P", "Ga", "Ga", "Ga", "P", "Ga", "Ga", "Ga", "As", "As", "As", "Ga", "P", "Ga", "P", "Ga", "P", "As", "Ga", "As", "Ga", "As", "Ga", "Ga", "P", "Ga", "P", "Ga", "P", "As", "Ga", "As", "Ga", "As", "Ga", "Ga", "P", "Ga", "P", "Ga", "P", "As", "Ga", "As", "Ga", "As", "Ga", "Ga", "P", "Ga", "P", "Ga", "P", "As", "As", "As", "Ga", "Ga", "Ga", "Ga", "P", "P", "P", "Ga", "Ga", "Ga", "As", "Ga", "Ga", "As", "As", "P", "P", "Ga", "P", "Hf", "Hf", "Hf", "Hf", "Hf", "Hf", "Si", "Si", "Si", "Si", "Si", "Si", "Hf", "Hf", "Hf", "Hf", "Hf", "Hf", "Si", "Si", "Si", "Si", "Si", "Si", "Hf", "Hf", "Hf", "Hf", "Hf", "Hf"], "cartesian_positions_angstrom": [[0.244, 6.673, -16.938], [-4.963, 4.813, -16.871], [1.636, 2.948, -16.827], [-0.43, 4.363, -16.296], [-7.009, 6.134, -16.254], [-1.746, 8.047, -16.132], [2.231, 5.431, -15.627], [-2.932, 3.379, -15.591], [-4.255, 6.99, -15.452], [0.103, 2.544, -14.43], [-0.926, 6.156, -14.316], [-2.084, 10.01, -14.169], [-4.888, 9.193, -13.871], [-3.282, 5.117, -13.794], [1.596, 7.147, -13.757], [-5.803, 6.924, -13.306], [-1.827, 7.818, -12.096], [-0.141, 4.309, -12.034], [-4.017, 4.244, -11.78], [-2.024, 2.743, -11.704], [-3.682, 9.577, -11.718], [-5.956, 8.454, -11.504], [-1.9, 6.976, -9.839], [1.949, 6.892, -9.818], [-0.031, 5.547, -9.865], [-3.91, 5.731, -9.845], [-3.907, 11.177, -9.86], [-5.917, 6.999, -9.68], [-1.977, 2.7, -7.866], [-1.943, 8.319, -7.882], [-5.892, 8.319, -7.75], [-3.911, 4.202, -7.91], [-0.012, 4.145, -7.87], [-3.92, 9.745, -7.872], [-3.908, 5.6, -5.909], [-1.959, 6.971, -5.909], [0.001, 0.045, -5.9], [-5.883, 6.934, -5.853], [-0.015, 5.605, -5.91], [1.957, 6.944, -5.892], [-3.93, 4.171, -3.931], [-1.965, 8.293, -3.931], [-3.93, 9.732, -3.931], [-5.896, 8.293, -3.931], [0.0, 4.171, -3.931], [-1.965, 2.732, -3.931], [-3.93, 5.61, -1.965], [-1.965, 6.951, -1.965], [0.0, 0.049, -1.965], [-5.896, 6.951, -1.965], [0.0, 5.61, -1.965], [1.965, 6.951, -1.965], [-3.93, 4.171, 0.0], [-1.965, 8.293, 0.0], [-3.93, 9.732, 0.0], [-5.896, 8.293, 0.0], [0.0, 4.171, 0.0], [-1.965, 2.732, 0.0], [-3.93, 5.61, 1.965], [-1.965, 6.951, 1.965], [0.0, 0.049, 1.965], [-5.896, 6.951, 1.965], [0.0, 5.61, 1.965], [1.965, 6.951, 1.965], [-3.93, 4.171, 3.931], [-1.965, 8.293, 3.931], [-3.93, 9.732, 3.931], [-5.896, 8.293, 3.931], [0.0, 4.171, 3.931], [-1.965, 2.732, 3.931], [-3.93, 5.588, 5.928], [-1.962, 6.938, 5.891], [-0.004, 0.043, 5.885], [-5.893, 6.93, 5.854], [0.008, 5.594, 5.922], [1.968, 6.954, 5.883], [-3.933, 9.721, 7.832], [0.026, 4.176, 7.911], [-3.936, 4.154, 7.923], [-5.888, 8.275, 7.782], [-1.951, 2.747, 7.829], [-1.974, 8.27, 7.851], [-3.954, 11.189, 9.776], [-5.88, 6.881, 9.694], [1.973, 7.0, 9.781], [-1.945, 6.891, 9.787], [0.041, 5.615, 9.919], [-3.899, 5.541, 9.961], [1.746, 2.837, 11.428], [-3.953, 9.63, 11.631], [-1.91, 8.229, 11.712], [-1.826, 2.793, 11.728], [0.003, 4.394, 12.031], [-3.933, 4.222, 12.136], [-6.267, 7.33, 13.473], [2.242, 6.76, 13.483], [-3.139, 10.584, 13.703], [-2.065, 7.072, 13.815], [1.954, 4.291, 14.361], [0.298, 7.989, 14.473], [-4.372, 6.028, 14.516], [-0.05, 1.485, 15.547], [-1.318, 5.252, 15.634], [-2.638, 8.855, 15.707], [1.286, 6.118, 16.356], [-5.157, 8.034, 16.37], [-3.854, 4.269, 16.41], [0.591, 3.753, 16.891], [-5.94, 5.666, 16.948], [-0.717, 7.489, 17.044], [-1.958, 2.863, 17.784], [-3.271, 6.58, 17.829], [-4.595, 10.314, 17.807], [-6.547, 7.52, 18.864], [-0.007, 5.618, 18.848], [-1.315, 9.392, 18.89], [2.539, 6.56, 19.699], [-2.686, 4.702, 19.705], [-3.98, 8.422, 19.708], [-0.6, 3.367, 20.267], [-1.888, 7.075, 20.287], [-3.208, 10.776, 20.283], [0.636, 7.98, 21.111], [-4.592, 6.129, 21.122], [1.98, 4.237, 21.107], [0.012, 1.512, 22.136], [-1.314, 5.205, 22.175], [-2.606, 8.873, 22.206]]}}], "notes_on_the_results": {"notes": ["in cells 1 and 3 the two interfaces together are rich in the semiconductor's anions, as the search could choose among a face's endings and add atoms; a real contact with fewer to draw on could have another barrier", "the search could add or remove atoms at the chemical potentials given, as if from a reservoir, and the interface energy includes what that gained; had the two crystals been their only source, with pure elements left over or the alloy's proportions shifted, the same cells would give 1.42 J/m², or less if those elements reacted in turn"]}, "run_times": ["structure search with the learned potential PET-MAD, 3 runs (81 to 128 atoms): 407 to 682 s each on 16 vCPUs (AMD EPYC, Intel Xeon).", "r²SCAN relaxation in our DFT code, 3 runs (81 to 128 atoms): 67 to 99 s each on 16 vCPUs (AMD EPYC, Intel Xeon).", "r²SCAN single point in our DFT code (89 atoms): 188 s on 16 vCPUs (AMD EPYC).", "r²SCAN single point in our DFT code, 2 runs (81 to 128 atoms): 97 to 210 s each on 16 vCPUs (AMD EPYC)."]}